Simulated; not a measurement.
{"formula": "K3CrPu2Se6", "space_group": "C2/m", "property": "magnetic ground state among collinear orders", "method": {"name": "r²SCAN+rVV10", "program": "dft", "known_error": "On compounds of Ce, Yb and the actinides in our tests, it told rightly whether a magnet has a net moment or is an antiferromagnet in 29 of 41, and gave moments to 30 of 43 that have no magnetic order."}, "notes": ["The moments are spins alone, and a site's is that within a sphere whose radius is about 0.4 of its atom's shortest bond.", "A label such as Se1 counts that element's sites, in the structure's order.", "A partly filled 5f shell has several states in r²SCAN, and a calculation can end in one that is up to 0.1 eV per atom above the lowest, with another gap and another ranking of the magnetic orders.", "The moments on plutonium are the spins alone, without the orbital moment, which opposes the spin and is usually as large or larger. The real moments on plutonium, and their order, may be quite different, or they may vanish. With five 5f electrons plutonium's real moment is about 1 μB at most, and with six it is zero, so a larger spin here doesn't mean a larger real moment.", "r²SCAN puts the filled 5f levels of plutonium too high and the empty ones too low, so the real gap may be much wider than r²SCAN's."], "caution": "Some of these results are doubtful; see the notes after them.", "structure": {"cell": {"a": 7.119, "b": 12.531, "c": 7.873, "beta": 107.98}, "sites": [["K", "2a", 0, 0, 0], ["K", "4g", 0, 0.3268, 0], ["Cr", "2d", 0, 0.5, 0.5], ["Pu", "4h", 0, 0.1651, 0.5], ["Se", "4i", 0.2621, 0, 0.7033], ["Se", "8j", 0.2186, 0.3476, 0.6987]], "relaxed_in": "r²SCAN+rVV10", "starting_structure": "a calculated one from the Alexandria database"}, "values": {"magnetic_order": "ferromagnetic", "kind_of_order_is_decided_in_this_method": true, "net_moment_μB_per_formula_unit": 13.0, "magnetisation_T": 0.45, "site_moments_μB": {"Cr": 3.12, "Pu": 4.81, "Se1": -0.09, "Se2": -0.09}, "list_of_orders": [{"order": "spins opposed in 1/4 of the Cr–Pu pairs at 4.12 Å, 1/3 of the Pu–Pu pairs at 4.14 Å and 1/4 of the Cr–Pu pairs at 7.85 Å", "energy_meV_per_magnetic_atom": -2.7}, {"order": "parallel spins", "energy_meV_per_magnetic_atom": 0}, {"order": "spins opposed in none of the Cr–Pu pairs at 4.12 Å, none of the Pu–Pu pairs at 4.14 Å and all of the Cr–Pu pairs at 7.85 Å", "energy_meV_per_magnetic_atom": 0.2}, {"order": "spins opposed in all of the Cr–Pu pairs at 4.12 Å, 2/3 of the Pu–Pu pairs at 4.14 Å and none of the Cr–Pu pairs at 7.85 Å", "energy_meV_per_magnetic_atom": 22}, {"order": "Cr opposed to Pu (spins opposed in all of the Cr–Pu pairs at 4.12 Å, none of the Pu–Pu pairs at 4.14 Å and all of the Cr–Pu pairs at 7.85 Å)", "energy_meV_per_magnetic_atom": 25}]}, "ground_state": {"method": "r²SCAN+rVV10", "program": "dft", "energy_above_hull_meV_per_atom": 49}, "notes_on_the_results": {"notes": ["By their coarse meshes of k-points, the list's energies can be several meV off.", "This is the lowest state found from 12 collinear starts. The list's distances and energies, per Cr or Pu atom, are from rougher runs with fewer k-points, on the structure relaxed from parallel spins. With the two compared states relaxed and with the full k-points, the best other state (spins opposed in none of the Cr–Pu pairs at 4.12 Å, none of Pu–Pu at 4.14 Å and all of Cr–Pu at 7.85 Å) lies 2.1 meV per Cr or Pu atom higher. The list leaves out further states, from +10.9 up.", "Its bands and formation energy have no values with spin–orbit coupling, since the run with it ended with other moments than the run without, which may or may not be the coupling's doing.", "The sizes of their spin moments in μB with the coupling, and in brackets without it, are: Cr 2.97 (3.11), Pu 4.61 (4.81), net 6.69 (13.00) per formula unit."]}}